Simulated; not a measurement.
{"formula": "Ni2CoBr6", "space_group": "C2/m", "property": "relaxed structure and formation energy", "method": {"name": "r²SCAN+U+rVV10 (U = 2.4 eV on Ni and 2.3 eV on Co)", "program": "dft", "known_error": "On oxides and halides with a U in our tests, it missed measured formation enthalpies by 0.03 eV per atom and volumes by 2% on average. Its competing phases and elements may have used any of our builds. Put on one zero, their energies agreed within 0.13 meV per atom in nine of ten, but about one magnetic run in fifty ended in another state."}, "notes": ["A learned potential took the relaxation's first steps, and DFT finished it. No distortion of lower symmetry was looked for, except any that an order of spins or orbitals brings, so the crystal may be unstable against one.", "The hull is built from a list of measured and predicted phases of these elements, in the same method. Most of those were relaxed by a learned potential and then loosely by DFT, which in a few left the potential's cell as it was.", "The energies of the metals with a U, and of O₂, F₂ and Cl₂, each have a shift that is fitted to measured formation enthalpies.", "A label such as Br1 counts that element's sites, in the structure's order.", "The formation energy is relative to Ni's fitted energy, Co's fitted energy and solid Br₂.", "Our list of phases has no other structure of this formula, so none was compared.", "Its gap is called direct or indirect in the zone of the magnetic cell, which is twice as large as the crystal's primitive cell and folds its bands.", "In our tests on five chlorides and bromides, the gap in r²SCAN with a U was up to 1.5 eV too narrow.", "r²SCAN+U+rVV10 can choose the wrong magnetic order, or give one to a crystal that really has none."], "caution": "Some of these results are doubtful; see the notes after them.", "values": {"formation_energy_eV_per_atom": -0.67, "energy_above_hull_meV_per_atom": 1, "band_gap_eV": 2.51, "gap_is_direct": false, "least_direct_gap_eV": 2.59, "density_g_per_cm3": 5.04, "volume_Å3_per_atom": 24.01, "magnetic_order": "antiferromagnetic", "kind_of_order_is_decided_in_this_method": true, "net_moment_μB_per_formula_unit": 0.0, "dimensions_of_bonding": 2, "is_polar": false, "nearest_neighbours_Å": {"Ni–Br": 2.55, "Co–Br": 2.58}, "neighbours": {"Ni": "6 Br (1 at 2.55 and 5 at 2.56 Å) [NiBr₆ octahedron]", "Co": "6 Br (4 at 2.58 and 2 at 2.60 Å) [CoBr₆ octahedron]", "Br1": "2 Ni at 2.56 Å and 1 Co at 2.60 Å", "Br2": "3 Ni (1 at 2.55 and 2 at 2.56 Å)", "Br3": "1 Ni at 2.56 Å and 2 Co at 2.58 Å"}, "shortest_distances_of_other_pairs_Å": {"Ni–Ni": 3.66, "Co–Co": 3.68, "Ni–Co": 3.7}, "lowest_mixture_of_other_formulas": [{"formula": "NiBr2", "space_group": "R-3m", "share_of_atoms": 0.667, "formation_energy_eV_per_atom": -0.666, "structure_is_from": "the Materials Project"}, {"formula": "CoBr2", "space_group": "P-3m1", "share_of_atoms": 0.333, "formation_energy_eV_per_atom": -0.679, "structure_is_from": "the Materials Project"}], "energy_above_that_mixture_meV_per_atom": 1}, "structure": {"cell": {"a": 13.801, "b": 3.684, "c": 8.846, "beta": 106.12}, "sites": [["Ni", "4i", 0.3326, 0, 0.665], ["Co", "2a", 0, 0, 0], ["Br", "4i", 0.0347, 0, 0.3039], ["Br", "4i", 0.3001, 0, 0.3668], ["Br", "4i", 0.3641, 0, 0.9638]], "relaxed_in": "r²SCAN+U+rVV10 (U = 2.4 eV on Ni and 2.3 eV on Co)", "before_relaxation": {"source": "a calculated one from the Alexandria database", "space_group": "C2/m", "cell": {"a": 14.71, "b": 3.689, "c": 9.826, "beta": 113.33}, "sites": [["Ni", "4i", 0.3322, 0, 0.6652], ["Co", "2a", 0, 0, 0], ["Br", "4i", 0.0385, 0, 0.2805], ["Br", "4i", 0.2968, 0, 0.3895], ["Br", "4i", 0.3673, 0, 0.9423]]}}, "notes_on_the_results": {"notes": ["Through its 6 Br, Ni shares edges with 4 Ni and 2 Co. Through its 6 Br, Co shares edges with 4 Ni and 2 Co.", "The strongest bonds, judged by their lengths, form layers, and the shortest contact between those is Br–Br at 3.85 Å.", "Occupations of the d shells' natural orbitals, out of 1 for each spin, with U = 2.3 eV on Co and 2.4 eV on Ni: Ni, majority 1.00 × 5 and minority 1.00 × 3, 0.20 × 2; Co, majority 1.00 × 5 and minority 0.99 × 2, 0.16, 0.15, 0.03.", "The electrons with a U may settle in several states, and this is the lowest that a search found in this cell."]}, "run_times": {"relaxation_and_ground_state": ["The learned potential PET-OMat, first guess at the structure, which DFT may not use (9 atoms): 7 s on 4 vCPUs (Intel Xeon).", "r²SCAN+U+rVV10 single point, 7 runs (9 atoms): from 8 s (54 k-points, spin-polarised) to 60 s (60 k-points, spin-polarised) on 4 vCPUs, summing to 3.5 min.", "r²SCAN+U+rVV10 single point, 19 runs (spin-polarised, light settings): from 6 s (18 atoms, 24 k-points) to 18 s (18 atoms, 72 k-points) on 16 vCPUs, summing to 3.2 min.", "r²SCAN+U+rVV10 search for the lowest filling of the orbitals, 3 runs (spin-polarised, light settings): from 75 s (18 atoms, 12 k-points) to 7.9 min (9 atoms, 15 k-points) on 4 vCPUs (Intel Xeon), summing to 10 min.", "r²SCAN+U+rVV10 relaxation, 6 runs (spin-polarised): from 14 s (9 atoms, 48 k-points, 3 steps) to 41 s (18 atoms, 100 k-points, 4 steps) on 16 vCPUs (Intel Xeon), summing to 2.1 min.", "r²SCAN+U+rVV10 single point with band energies, 2 runs (18 atoms, 100 k-points, spin-polarised): 30 s (bands at 51 k-points) and 37 s (bands at 64 k-points) on 16 vCPUs (Intel Xeon).", "Together these used 2.6 vCPU-hours."]}}